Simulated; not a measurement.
{"formula": "MnNi4In", "space_group": "F-43m", "property": "optical response and colour of a metal", "method": {"name": "r²SCAN", "program": "dft", "known_error": "In our tests on 21 metals, its reflectance near 633 nm missed the measured one by 4 percentage points in the median, but by 19 to 28 in copper, TiN and AuAl₂, and in an earlier test by 38 in VN."}, "notes": ["The spectrum is that of independent particles, without local fields or spin–orbit coupling. The free electrons' damping isn't calculated, but taken as 0.1 eV. The transitions between bands are smeared by 0.1 eV, and their lifetimes, which would smooth peaks and dips, are left out.", "A reflectance is a flat surface's at normal incidence, and the colour is that of its mirror reflection in daylight. They and ε are means over polarisations. The film is free-standing and has that mean ε, and the sunlight is AM1.5G. The sphere is far smaller than the wavelength, and a value for a range is a mean over photon energy.", "These are the figures of the magnetic order that is given, and can change much with that order. The plasma energy and colour can be far off if the moments are false.", "The lowest plasmon is taken as the first energy at which ε₁ rises through zero with an ε₂ under 2, or under 5 if that zero is sharp. The strongest peak of energy loss can lie far higher. Over 8 eV ε₁ often grazes zero, so the plasmon can be many eV wide, and another zero could have counted. Its energy hasn't been tested against measurement.", "The remaining notes are on the crystal's structure and ground state.", "r²SCAN can give a metal moments that are too large, or that the real one lacks, and can choose the wrong order."], "values": {"unscreened_plasma_energy_of_free_electrons_eV": 5.38, "lowest_plasmon_eV": 12.29, "interband_onset_eV": null, "reflectance_percent": {"450 nm": 57, "550 nm": 58, "633 nm": 61, "650 nm": 61}, "permittivity_at_633_nm": {"ε1": -7.1, "ε2": 18}, "interband_ε2": {"0.5 eV": 64, "0.75 eV": 41, "1 eV": 36, "1.25 eV": 33, "1.5 eV": 25, "2 eV": 17, "3 eV": 8.7, "5 eV": 7.0}, "plasmonic_quality_−ε1/ε2_at_633_nm": 0.4, "colour_CIELAB": {"L*": 81, "a*": 0, "b*": 2, "C*": 2}, "sunlight_absorbed_by_an_opaque_piece_percent": 34, "daylight_through_a_10_nm_film_percent": 26, "absorption_of_a_small_sphere_in_water_um2_per_um3": {"400 to 700 nm": 20, "700 to 1350 nm": 4.5}, "mean_interband_ε2_from_800_to_2500_nm": 38}, "structure": {"cell": {"a": 6.734}, "sites": [["Mn", "4a", 0, 0, 0], ["Ni", "16e", 0.625, 0.625, 0.625], ["In", "4c", 0.25, 0.25, 0.25]], "relaxed_in": "r²SCAN", "starting_structure": "a calculated one from the Alexandria database"}, "ground_state": {"method": "r²SCAN", "program": "dft", "energy_above_hull_meV_per_atom": 77, "magnetic_order": "ferromagnetic"}, "notes_on_the_results": {"notes": ["The mean ε₁ first rises through zero at 3.59 eV, but with an ε₂ of 8.5 that is too damped to count as a plasmon. The lowest zero that is sharp, or has little loss, is the plasmon at 12.29 eV.", "Up to 8 eV, the mean ε₂ of the transitions between bands has local peaks of 11 at 3.9 eV and 4.4 at 7.7 eV. It is already over 1 at 0.3 eV, the lowest energy that is looked at, so no onset is given. A clear window, in which it stays under 1 just above the plasmon, is looked for only where the plasmon lies under 5 eV.", "Between 0.5 and 5 eV, a small sphere of it in water absorbs with its most prominent peak at 3.48 eV, where its cross-section for each volume is 41 μm² per μm³ and ε is −0.96 + 8.4i. By 5 eV that cross-section has risen further, to 76. The sphere's plasmon needs ε₁ near −3.5 and a small ε₂."]}, "run_times": {"this_property": ["r²SCAN single point with independent-particle optics (6 atoms, 11×11×11 k-mesh, 104 bands, k·p interpolation between the k-points, spin-polarised): 87 s on 4 vCPUs (AMD EPYC)."]}}